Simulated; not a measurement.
{"formula": "CaEu(OH)2I2", "space_group": "Cm", "property": "refractive index and optical absorption", "method": {"name": "r²SCAN by independent particles, moved to HSE06's gap, without excitons, local fields, phonons or spin–orbit coupling", "program": "dft", "known_error": "We have no test on magnets, and in our tests on 54 other crystals with direct gaps over 1.2 eV, it missed the refractive index measured below the gap by 3% on average."}, "notes": ["The onsets share the error of HSE06's gap. In our tests on three rock-salt chalcogenides of divalent europium, HSE06's gap was 1 to 1.5 eV narrower than the measured one, and we have no test on its other compounds.", "The remaining notes are on the crystal's structure and ground state.", "r²SCAN can make the volume of a compound of divalent Eu 5% too small.", "r²SCAN puts europium's filled 4f states too high, so the real gap may be much wider than r²SCAN's.", "With spin–orbit coupling a gap in r²SCAN is usually too narrow, so it needn't be nearer the real one than the gap without.", "r²SCAN can choose the wrong magnetic order, or give one to a crystal that really has none."], "caution": "Some of these results are doubtful; see the notes after them.", "values": {"refractive_index_at_long_wavelengths": 1.83, "electronic_permittivity": 3.35, "refractive_index_at_589_nm": 1.88, "refractive_index_at_589_nm_by_polarisation": {"at 9° from c": 1.86, "along b": 1.88, "nearly perpendicular to the bc plane": 1.89}, "birefringence_at_long_wavelengths": 0.025, "birefringence_at_589_nm": 0.027, "abbe_number": 21, "onset_of_direct_absorption_at_1_per_μm_eV": 3.22, "onset_above_band_gap_eV": 0.42, "onset_of_direct_absorption_at_10_per_μm_eV": 3.65, "direct_absorption_at_589_nm_per_μm": 0, "efficiency_of_an_ideal_solar_cell_0.5_μm_thick_by_direct_absorption_percent": 2.5}, "structure": {"cell": {"a": 11.996, "b": 4.248, "c": 7.327, "beta": 108.67}, "sites": [["Ca", "2a", 0, 0, 0], ["Eu", "2a", 0.4088, 0, 0.565], ["O", "2a", 0.5437, 0, 0.9033], ["O", "2a", 0.8674, 0, 0.6937], ["H", "2a", 0.6272, 0, 0.922], ["H", "2a", 0.7856, 0, 0.6862], ["I", "2a", 0.1049, 0, 0.4698], ["I", "2a", 0.3044, 0, 0.0837]], "relaxed_in": "r²SCAN", "starting_structure": "a calculated one from the Open Quantum Materials Database"}, "ground_state": {"method": "r²SCAN", "program": "dft", "energy_above_hull_meV_per_atom": 4, "magnetic_order": "ferromagnetic", "kind_of_order_is_decided_in_this_method": false}, "notes_on_the_results": {"notes": ["Every transition is moved up by 1.80 eV, which makes the least direct gap 2.91 eV, as in HSE06. The band gap in HSE06 is 2.80 eV, and without phonons nothing is absorbed between the two.", "The transition across r²SCAN's least direct gap, at Γ, is weak: its Kane energy 2|p|²/m is 0.02 eV, as a mean over polarisations. That is summed over the 2 transitions within about 0.03 eV of the lowest. No transition at that point up to 3.0 eV higher has a mean Kane energy of 1 eV.", "Direct absorption that is under 1 per μm, but can still matter in a thick piece, begins at the least direct gap of 2.91 eV.", "The polarisations' onsets lie close together: their spread, from where one reaches 1 per μm to where all do, is 0.08 eV.", "Up to 10 eV, the mean ε₂, smoothed by 0.1 eV, has peaks of 0.93 at 3.7 eV and 7.0 at 8.7 eV.", "Sunlight (AM1.5G) offers 3.1 mA/cm² above the band gap of 2.80 eV, of which a film 500 nm thick on a mirror, with no reflection at its front, absorbs 1.1 by direct transitions. With only the radiative loss of a perfect absorber with that gap, a film's efficiency would be 2.5%. That is as uncertain as the absorption near the edge.", "The shift exceeds the gap that it corrects, so the strength of the absorption near the edge is uncertain. Where that absorption is strong, the index is uncertain too, even at long wavelengths. In a magnet one shift for all transitions is crude, and those within an ion's own shell, which colour many such crystals, are missing. If p, d or f levels of I form a band edge, spin–orbit coupling mixes them, which can brighten a weak or forbidden transition, though not one that parity forbids. r²SCAN misplaces the f levels of Eu, so the transitions from or to them are unreliable.", "Spin–orbit coupling, which is left out, narrows the band gap by an estimated 0.23 eV, and may move the onsets by as much. The Abbe number would be lower, with the edge so near to blue light.", "The remaining notes are on the crystal's structure and ground state.", "The magnetic order is undecided, since the lowest states are too close to rank with confidence.", "The gap depends on the order: in r²SCAN and on the same k-points, another state, with opposed spins and no net moment, has a gap that is 0.08 eV wider."]}, "run_times": {"this_property": ["HSE06 single point with band energies (8 atoms, 36 k-points, bands at 5 k-points, spin-polarised): 33 s on 16 vCPUs (Intel Xeon).", "r²SCAN single point with independent-particle optics (8 atoms, 288 k-points, 92 bands, k·p interpolation between the k-points, spin-polarised): 44 s on 16 vCPUs (AMD EPYC).", "r²SCAN single point with independent-particle optics (8 atoms, 288 k-points, 1 k-point for the optics, 30 empty bands, spin-polarised): 83 s on 16 vCPUs (Intel Xeon).", "Together these used 43 vCPU-minutes."]}}